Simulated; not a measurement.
{"formula": "Sr2Ir4Ga3Ge", "space_group": "P-4m2", "property": "plasma frequency and Fermi velocity", "method": {"name": "r²SCAN", "program": "The DFT code and BoltzTraP2 26.3.1", "known_error": "In our tests on 28 metals, its plasma frequencies missed the measured ones by 13% in the median and were mostly too high, most of all in the magnets Fe and FeSn, at 1.7 and 2.6 times the measured."}, "notes": ["BoltzTraP2 interpolated the bands from 276 irreducible k-points. The sums over the Fermi surface are at 300 K, without spin–orbit coupling. The plasma frequency is Drude's, unscreened. All electrons are taken to have one mean free path λ, which isn't calculated. Correlations that make electrons heavier are left out."], "values": {"plasma_frequency_eV": 3.97, "rms_fermi_velocity_1e5_m_per_s": 5.03, "resistivity_times_mean_free_path_1e-16_ohm_m2": 16.7, "lowest_plasma_frequency_eV": 2.62, "highest_plasma_frequency_eV": 4.49, "resistivity_times_mean_free_path_along_best_axis_1e-16_ohm_m2": 13.1, "resistivity_times_mean_free_path_along_worst_axis_1e-16_ohm_m2": 37.1}, "structure": {"cell": {"a": 4.353, "c": 10.053}, "sites": [["Sr", "2g", 0, 0.5, 0.2403], ["Ir", "1a", 0, 0, 0], ["Ir", "1b", 0.5, 0.5, 0], ["Ir", "2g", 0, 0.5, 0.6217], ["Ga", "1c", 0.5, 0.5, 0.5], ["Ga", "2g", 0, 0.5, 0.8769], ["Ge", "1d", 0, 0, 0.5]], "relaxed_in": "r²SCAN", "starting_structure": "a calculated one from the Alexandria database"}, "ground_state": {"method": "r²SCAN", "program": "dft", "energy_above_hull_meV_per_atom": 65, "magnetic_order": "none"}, "notes_on_the_results": {"notes": ["The plasma frequency is 4.49 eV in the ab plane and 2.62 along c, with a root mean square of 3.97. On their own k-mesh, these sums have 0.45 states per eV and atom at the Fermi level.", "The resistivity times λ is 13.1 × 10⁻¹⁶ Ω m² in the ab plane and 37.1 along c, with a harmonic mean of 16.7."]}, "run_times": {"this_property": ["r²SCAN single point with band energies (10 atoms, 256 k-points, bands at 50 k-points): 36 s on 4 vCPUs (AMD EPYC).", "r²SCAN single point with band energies, 4 runs (10 atoms, 256 k-points): from 18 s (bands at 126 k-points) to 31 s (bands at 320 k-points) on 16 vCPUs (AMD EPYC), summing to 1.7 min.", "BoltzTraP2, band interpolation and Boltzmann transport, 3 runs (10 atoms, 9 bands): from 4 s (50 irreducible k-points) to 6 s (276 irreducible k-points) on 4 vCPUs (AMD EPYC), summing to 14 s.", "Together these used 31 vCPU-minutes."]}}